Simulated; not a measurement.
{"formula": "BaSnV2O8", "space_group": "C2/m", "property": "Seebeck coefficient against doping and temperature", "of": {"carriers": "holes"}, "method": {"name": "Boltzmann equation at a constant relaxation time, on r²SCAN's bands with spin–orbit coupling", "program": "The DFT code and BoltzTraP2 26.3.1", "known_error": "In our only tests with gaps over 1 eV in r²SCAN, on three oxides and TiCoSb, whose gaps reach 2.2 eV, it fell short of all 14 measured coefficients, typically by a third."}, "notes": ["BoltzTraP2 interpolated the bands from 285 k-points that symmetry leaves distinct, and misses further points near the edges by about 1 meV.", "Each mass is that of one parabolic band with as many holes and the same conductivity or Seebeck coefficient.", "The values without an axis are for grains of all orientations side by side. In so low a symmetry the axes are the conductivity's principal ones, which are found anew at each doping and temperature.", "While one sign of carrier conducts, the coefficient depends on how the relaxation time changes with energy, and not on its length. The second set of values has scattering in proportion to the density of states, which in doped crystals missed measurements by more, nearly always falling short, and sometimes had the wrong sign.", "Doping only moves the Fermi level in the static crystal's bands, which is crude at 10²¹ per cm³. Phonon drag and polarons are left out, and whether the crystal can be so doped or so heated isn't calculated.", "The remaining notes are on the crystal's structure and ground state.", "In our tests on thirteen oxides of pentavalent V, the gap in r²SCAN was from 13% narrower than the measured one to 30% wider, and more often wider."], "caution": "Some of these results are doubtful; see the notes after them.", "structure": {"cell": {"a": 8.68, "b": 5.67, "c": 7.754, "beta": 93.83}, "sites": [["Ba", "2a", 0, 0, 0], ["Sn", "2c", 0, 0, 0.5], ["V", "4i", 0.3736, 0, 0.7109], ["O", "4i", 0.2324, 0, 0.55], ["O", "4i", 0.3087, 0, 0.9066], ["O", "8j", 0.0158, 0.2444, 0.3065]], "relaxed_in": "r²SCAN", "starting_structure": "a calculated one, made by putting other elements into a structure from the Materials Project or the Crystallography Open Database and relaxing it with the learned potential PET-OMat"}, "values": {"net_doping_per_cm3": [1e+18, 1e+19, 1e+20, 1e+21], "seebeck_coefficient_microvolt_per_K": {"300 K": [658, 460, 266, 101], "600 K": [748, 550, 353, 167], "900 K": [798, 600, 402, 210]}, "seebeck_coefficient_with_scattering_by_density_of_states_microvolt_per_K": {"300 K": [598, 400, 211, 59], "600 K": [689, 491, 295, 111], "900 K": [740, 542, 344, 152]}, "seebeck_coefficient_by_axis_microvolt_per_K": {"best conducting": {"300 K": [661, 463, 269, 103], "600 K": [750, 552, 355, 168], "900 K": [796, 598, 400, 206]}, "second": {"300 K": [645, 448, 255, 99], "600 K": [738, 540, 344, 160], "900 K": [795, 597, 399, 209]}, "third": {"300 K": [666, 468, 274, 97], "600 K": [752, 554, 357, 168], "900 K": [822, 624, 426, 239]}}, "conductivity_over_relaxation_time_1e18_per_ohm_m_s": {"300 K": [0.01, 0.1, 1.0, 9.0], "600 K": [0.0085, 0.084, 0.84, 7.6], "900 K": [0.0066, 0.066, 0.65, 6.0]}, "conductivity_over_relaxation_time_by_axis_1e18_per_ohm_m_s": {"best conducting": {"300 K": [0.022, 0.22, 2.2, 19], "600 K": [0.018, 0.18, 1.8, 16], "900 K": [0.014, 0.14, 1.4, 13]}, "second": {"300 K": [0.0065, 0.065, 0.62, 5.0], "600 K": [0.0048, 0.048, 0.47, 4.1], "900 K": [0.0036, 0.036, 0.36, 3.2]}, "third": {"300 K": [0.0027, 0.027, 0.27, 2.5], "600 K": [0.0023, 0.023, 0.23, 2.1], "900 K": [0.0019, 0.019, 0.19, 1.8]}}, "fermi_level_below_the_valence_band_top_eV": {"300 K": [-0.13, -0.07, -0.01, 0.09], "600 K": [-0.33, -0.21, -0.09, 0.05], "900 K": [-0.55, -0.37, -0.19, 0.0]}, "conductivity_mass_in_electron_masses": {"300 K": [2.7, 2.7, 2.8, 3.1], "600 K": [3.3, 3.3, 3.4, 3.7], "900 K": [4.3, 4.3, 4.3, 4.7]}, "seebeck_mass_in_electron_masses": {"300 K": [3.6, 3.6, 3.6, 3.7], "600 K": [3.6, 3.6, 3.6, 3.6], "900 K": [3.5, 3.5, 3.5, 3.5]}, "highest_power_factor_over_relaxation_time_1e10_W_per_m_K2_s": {"300 K": 9.9, "600 K": 21, "900 K": 26}, "doping_at_that_power_factor_per_cm3": {"300 K": 5e+20, "600 K": 1e+21, "900 K": 1e+21}, "seebeck_coefficient_at_that_power_factor_microvolt_per_K": {"300 K": 147, "600 K": 167, "900 K": 210}, "gap_of_these_bands_eV": 3.67}, "ground_state": {"method": "r²SCAN", "program": "dft", "energy_above_hull_meV_per_atom": 0, "magnetic_order": "none"}, "notes_on_the_results": {"notes": ["The bands have a gap of 3.67 eV, against a gap of 3.67 eV without spin–orbit coupling.", "Within 0.3 eV of their top, the valence bands have maxima at the zone-boundary point k = (0, 0, 0.5) (one valley), at Γ (one valley, 0.17 eV lower), at the zone-boundary point k = (0.5, 0.5, −0.5) (2 valleys, 0.28 eV lower) and at a point near k = (1, 0.17, −0.5) (2 valleys, 0.30 eV lower). Here k is in the reciprocal axes of the conventional cell. Valleys with a barrier of under 15 meV between them count as one.", "The highest power factor is sought among the dopings of 10¹⁷ to 10²¹ per cm³ that give the coefficient the carriers' own sign, and leave the Fermi level within 0.5 eV of the gap. At 600 and 900 K it is still rising at one of those limits."]}, "run_times": {"this_property": ["r²SCAN+SOC single point with band energies, 2 runs (12 atoms, 48 k-points): 16 s (bands at 60 k-points) and 34 s (bands at 265 k-points) on 16 vCPUs (AMD EPYC).", "BoltzTraP2, band interpolation and Boltzmann transport (12 atoms, 13 bands, 285 irreducible k-points): 6 s on 4 vCPUs (AMD EPYC).", "BoltzTraP2, band interpolation and search for valleys (12 atoms, 13 bands, 285 irreducible k-points): 2 s on 4 vCPUs (AMD EPYC).", "Together these used 14 vCPU-minutes."]}}